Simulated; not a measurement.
{"material": "amorphous SiO₂/largely crystalline HfO₂ with an oxide layer of 50% Ca and 50% La, at 3.6×10¹⁴ cations/cm²", "family": "thinner and thicker dipole layers between amorphous silica and largely crystalline hafnia", "design": {"dopant": "Ca", "codopant": "La", "share": 50, "cations": 4}, "added_cations_1e14_per_cm2": {"Ca": 1.81, "La": 1.81}, "method": "Learned potentials made this structure. NEP89 quenched the two films, and PET-MAD relaxed them, and then, with every mass set to 25 u, melted the middle of the stack at 5000 K, held it at 3200 K for 4.5 ps, cooled it to 1400 K in 9 ps and then to 100 K, and relaxed it. r²SCAN at 500 eV (PAW, Γ point, dipole correction) then relaxed it for up to 12 steps, towards 0.12 eV/Å. Atoms tagged 0 stayed where the potentials put them, and those tagged 2 moved as one body. The undoped stacks' and crystalline oxides' values were calculated beforehand in the DFT code, with the same PAW files. A threshold shift is the vacuum step of a blank, which is the same stack with a layer of HfO₂, less this stack's. The blank's layer has as many cations as this one. What HSE06 adds to the blank is taken from a blank with eight. No cell was tested for whether bonds still join the silica to the hafnia.", "check_against_measurements": "At this dose the method failed its check. With La, Al and Y, mean shifts from the blank were 0.165 V off, where predicting no shift gives 0.166, though the three came out in the measured order. From the stack with no layer, which wasn't the check's zero, they were 0.05 V off. The measured values were interpolated or scaled from other doses, and the other elements and quantities are unchecked at this one. No measured shift was compared for Ca. Measured with La alone, in other stacks: −55 mV for each 10¹⁴/cm² (Suarez-Segovia et al., IEEE Electron Device Letters), and −0.35 V from a cap of unknown dose (Sato et al., VLSI Symposium 2008).", "limits": "There is no silicon channel, gate metal or fixed charge, and the layer was put at the interface by hand. The potentials have no explicit long-range electrostatics. PET-MAD's energies favour large dipoles more than r²SCAN's do, so it probably exaggerates differences between layers. The slab's free faces can set its gap. The melt's height is fixed by an assumed volume for each oxide, which the added thickness mostly repeats.", "note": "This is one small glass. Its step scatters from glass to glass by 0.6 to 1.2 V, depending on the layer, so only the mean of many is a prediction. A state's shares are as the DFT code divides it among the atoms, and another division would give other shares.", "zero_of_the_shifts": "The blank only adds HfO₂ to HfO₂, which should shift nothing, yet its vacuum step lies 0.21 ± 0.05 V from that of the stack with no layer, for an unknown cause. So the zero of these shifts is unsure by about that much, and those from the blank were mostly more negative than the measured ones.", "threshold_shift_of_all_cells_V": {"mean": -0.35, "standard_error": 0.078, "cells": 127, "mean_from_the_stack_with_no_layer": -0.136}, "r2SCAN": {"vacuum_step_hafnia_less_silica_eV": -2.026, "slab_gap_eV": 3.528, "highest_filled_state_shares": {"O": 0.95, "Si": 0.04, "Hf": 0.0, "Ca": 0.01, "La": 0.0}, "lowest_empty_state_shares": {"O": 0.4, "Si": 0.0, "Hf": 0.6, "Ca": 0.0, "La": 0.0}, "threshold_shift_V": 1.04, "largest_force_left_eV_per_angstrom": 0.095, "dopants": {"Ca": {"effective_coordination_number": 3.43, "oxygen_bond_angstrom": 2.305, "share_of_its_oxygens_on_Si": 1.0, "share_of_its_oxygens_on_Hf": 0.14}, "La": {"effective_coordination_number": 4.25, "oxygen_bond_angstrom": 2.373, "share_of_its_oxygens_on_Si": 1.0, "share_of_its_oxygens_on_Hf": 0.11}}, "Si_O_Si_bridges": 40, "oxygens_on_one_Si": 16, "O_O_bonds": 0}, "structure_from_the_learned_potentials": {"cell_angstrom": [10.5, 10.5, 28.0], "elements": "O O Si O O O O O O Si Si O Si Si Si O O O Si O O O Si O O O Si Si O O Si O O O Si O Si O O Si O O O O O Si O Si O Si Si O O Si Si Si O O O O O Si O O O O Si Si O O O O Hf Hf O Hf O O Hf O Hf O O Hf Hf O Hf O Hf O O O O O O Hf O O O O O Hf O Hf O O Hf Hf O O Hf O O O O O O O O O Hf O O O O Hf O O Hf Hf Hf O O Hf O Hf Hf O O O O O Hf O Ca La O La Ca O O O O", "tags": "100001000111110101000100000111101001000111011101100111001001000100101010111212121111222121222211111122111121212122212122121122121111222222221122111111111", "positions_angstrom": [[5.634, 4.564, 10.258], [2.27, 1.735, 8.441], [4.449, 5.534, 6.244], [8.019, 7.15, 5.251], [8.524, 3.012, 6.475], [0.491, 4.329, 10.469], [5.318, 6.712, 5.503], [0.569, 9.319, 8.691], [6.514, 10.289, 7.741], [2.937, 0.812, 9.602], [6.275, 7.971, 13.955], [10.378, 7.127, 13.287], [0.764, 3.383, 15.3], [0.584, 1.254, 11.609], [6.81, 8.898, 8.559], [10.366, 2.032, 15.32], [5.598, 1.404, 5.878], [8.374, 9.051, 9.235], [6.651, 0.181, 6.143], [6.735, 7.722, 7.449], [9.37, 0.597, 7.895], [2.887, 5.648, 10.218], [8.494, 4.187, 7.588], [1.124, 5.967, 8.366], [9.398, 8.479, 6.942], [2.342, 7.92, 7.22], [1.857, 1.486, 6.853], [9.696, 3.392, 10.194], [4.229, 1.495, 10.252], [10.111, 5.691, 19.075], [4.688, 9.793, 15.774], [7.057, 4.287, 8.288], [1.276, 0.582, 17.236], [2.818, 5.676, 6.149], [5.484, 4.293, 8.633], [2.186, 3.382, 14.486], [4.62, 2.615, 6.376], [8.17, 0.663, 5.706], [8.886, 5.684, 7.172], [1.226, 6.776, 12.452], [5.691, 9.39, 14.604], [4.12, 0.787, 12.787], [1.88, 10.378, 6.621], [6.969, 4.948, 12.651], [2.39, 7.888, 12.503], [1.324, 5.65, 9.946], [4.791, 5.529, 7.839], [2.188, 3.679, 12.873], [5.863, 8.511, 9.767], [1.972, 9.331, 7.855], [1.638, 6.504, 6.9], [8.261, 3.766, 10.834], [1.078, 2.565, 12.43], [6.737, 3.952, 11.432], [9.27, 1.555, 6.571], [6.573, 7.714, 5.829], [0.626, 6.83, 10.877], [0.367, 1.914, 6.294], [4.869, 4.063, 5.644], [1.869, 0.62, 10.807], [4.868, 2.918, 7.978], [9.285, 6.987, 6.29], [3.149, 9.836, 8.847], [4.407, 8.452, 16.72], [9.59, 3.572, 8.616], [6.321, 9.27, 5.356], [4.5, 1.974, 11.827], [9.541, 9.507, 8.198], [0.132, 0.017, 12.508], [3.066, 2.214, 6.056], [9.977, 1.839, 10.58], [0.346, 6.641, 5.898], [4.848, 4.292, 18.593], [8.369, 4.31, 18.594], [10.164, 8.398, 18.95], [3.132, 0.719, 21.212], [6.592, 3.181, 18.964], [8.381, 9.811, 20.733], [4.887, 9.537, 18.68], [6.63, 7.406, 22.746], [9.968, 1.668, 17.251], [10.151, 3.169, 18.681], [1.434, 5.759, 17.204], [6.673, 1.756, 17.542], [10.131, 5.967, 21.223], [3.127, 4.592, 22.697], [8.384, 3.302, 22.319], [8.446, 5.666, 17.036], [4.882, 8.554, 22.317], [4.904, 2.736, 17.056], [1.382, 7.083, 20.931], [4.88, 1.837, 20.926], [4.882, 7.085, 20.928], [3.129, 9.843, 22.68], [6.539, 8.386, 18.612], [8.402, 9.532, 18.599], [10.069, 0.394, 19.066], [1.37, 8.215, 17.075], [8.334, 0.427, 17.14], [7.711, 8.082, 13.227], [10.13, 7.405, 22.746], [3.131, 5.966, 21.223], [3.152, 8.406, 18.963], [1.384, 4.312, 18.619], [6.614, 0.426, 19.127], [3.081, 3.161, 18.734], [6.63, 5.969, 21.22], [3.039, 1.7, 17.18], [10.135, 2.152, 22.74], [3.588, 3.334, 12.16], [8.381, 8.556, 22.318], [6.696, 5.675, 19.006], [8.386, 4.561, 20.74], [1.385, 1.836, 20.921], [1.377, 9.808, 20.733], [1.484, 3.129, 16.835], [6.634, 9.848, 22.689], [4.829, 5.835, 17.223], [4.887, 9.809, 20.734], [10.136, 4.595, 22.697], [1.347, 9.612, 18.603], [3.131, 2.149, 22.746], [8.22, 2.942, 17.041], [10.345, 4.661, 15.071], [4.877, 4.559, 20.741], [4.881, 3.302, 22.321], [1.768, 5.244, 12.74], [6.632, 4.595, 22.691], [3.066, 6.986, 17.533], [6.773, 6.871, 17.24], [10.191, 6.997, 17.509], [3.123, 5.678, 19.121], [8.38, 7.086, 20.929], [10.133, 0.717, 21.213], [6.631, 2.155, 22.742], [1.382, 8.552, 22.318], [6.631, 0.72, 21.214], [3.134, 7.403, 22.749], [10.131, 9.846, 22.688], [8.383, 1.836, 20.926], [8.524, 8.135, 17.064], [3.28, 0.476, 18.849], [1.384, 3.301, 22.319], [1.382, 4.557, 20.738], [9.369, 8.74, 11.944], [8.559, 5.798, 14.083], [6.052, 2.525, 11.815], [4.432, 7.127, 10.978], [2.43, 10.045, 13.303], [5.13, 7.375, 13.037], [3.372, 0.192, 15.553], [6.626, 6.957, 15.236], [5.437, 0.15, 16.959]]}, "structure_after_r2SCAN": {"cell_angstrom": [10.5, 10.5, 28.0], "elements": "O O Si O O O O O O Si Si O Si Si Si O O O Si O O O Si O O O Si Si O O Si O O O Si O Si O O Si O O O O O Si O Si O Si Si O O Si Si Si O O O O O Si O O O O Si Si O O O O Hf Hf O Hf O O Hf O Hf O O Hf Hf O Hf O Hf O O O O O O Hf O O O O O Hf O Hf O O Hf Hf O O Hf O O O O O O O O O Hf O O O O Hf O O Hf Hf Hf O O Hf O Hf Hf O O O O O Hf O Ca La O La Ca O O O O", "tags": "100001000111110101000100000111101001000111011101100111001001000100101010111212121111222121222211111122111121212122212122121122121111222222221122111111111", "positions_angstrom": [[5.649, 4.564, 10.26], [2.27, 1.735, 8.441], [4.449, 5.534, 6.244], [8.019, 7.15, 5.251], [8.524, 3.012, 6.475], [0.523, 4.328, 10.462], [5.318, 6.712, 5.503], [0.569, 9.319, 8.691], [6.514, 10.289, 7.741], [2.957, 0.813, 9.592], [6.35, 7.948, 14.046], [10.413, 7.078, 13.292], [0.882, 3.349, 15.37], [0.612, 1.239, 11.611], [6.81, 8.898, 8.559], [10.496, 1.987, 15.419], [5.598, 1.404, 5.878], [8.372, 9.05, 9.231], [6.651, 0.181, 6.143], [6.735, 7.722, 7.449], [9.37, 0.597, 7.895], [2.916, 5.67, 10.224], [8.494, 4.187, 7.588], [1.124, 5.967, 8.366], [9.398, 8.479, 6.942], [2.342, 7.92, 7.22], [1.857, 1.486, 6.853], [9.724, 3.393, 10.19], [4.258, 1.487, 10.239], [10.208, 5.587, 19.167], [4.771, 9.765, 15.853], [7.057, 4.287, 8.288], [1.389, 0.531, 17.348], [2.818, 5.676, 6.149], [5.484, 4.293, 8.633], [2.262, 3.355, 14.492], [4.62, 2.615, 6.376], [8.17, 0.663, 5.706], [8.886, 5.684, 7.172], [1.263, 6.742, 12.449], [5.854, 9.378, 14.746], [4.212, 0.759, 12.775], [1.88, 10.378, 6.621], [6.961, 5.006, 12.615], [2.426, 7.844, 12.524], [1.356, 5.654, 9.939], [4.791, 5.529, 7.839], [2.22, 3.645, 12.88], [5.874, 8.488, 9.777], [1.972, 9.331, 7.855], [1.638, 6.504, 6.9], [8.299, 3.776, 10.858], [1.094, 2.542, 12.457], [6.762, 3.964, 11.422], [9.27, 1.555, 6.571], [6.573, 7.714, 5.829], [0.648, 6.818, 10.885], [0.367, 1.914, 6.294], [4.869, 4.063, 5.644], [1.909, 0.625, 10.817], [4.868, 2.918, 7.978], [9.285, 6.987, 6.29], [3.149, 9.836, 8.847], [4.434, 8.427, 16.78], [9.59, 3.572, 8.616], [6.321, 9.27, 5.356], [4.544, 1.957, 11.81], [9.541, 9.507, 8.198], [0.172, -0.012, 12.498], [3.066, 2.214, 6.056], [10.02, 1.844, 10.579], [0.346, 6.641, 5.898], [4.958, 4.21, 18.677], [8.479, 4.217, 18.68], [10.265, 8.3, 19.048], [3.238, 0.597, 21.301], [6.702, 3.085, 19.08], [8.488, 9.689, 20.823], [4.973, 9.44, 18.764], [6.737, 7.284, 22.836], [10.053, 1.576, 17.318], [10.284, 3.075, 18.728], [1.534, 5.69, 17.31], [6.766, 1.678, 17.65], [10.238, 5.845, 21.313], [3.234, 4.47, 22.786], [8.491, 3.18, 22.409], [8.545, 5.571, 17.127], [4.989, 8.432, 22.407], [5.017, 2.691, 17.164], [1.489, 6.961, 21.02], [4.986, 1.715, 21.016], [4.988, 6.963, 21.018], [3.236, 9.721, 22.769], [6.622, 8.294, 18.659], [8.494, 9.434, 18.68], [10.168, 0.293, 19.15], [1.462, 8.15, 17.169], [8.426, 0.332, 17.233], [7.773, 8.019, 13.287], [10.236, 7.283, 22.835], [3.238, 5.844, 21.313], [3.258, 8.289, 19.064], [1.509, 4.22, 18.695], [6.715, 0.321, 19.22], [3.189, 3.056, 18.847], [6.737, 5.847, 21.31], [3.152, 1.628, 17.264], [10.242, 2.03, 22.829], [3.612, 3.299, 12.153], [8.488, 8.434, 22.408], [6.804, 5.576, 19.095], [8.493, 4.439, 20.83], [1.492, 1.714, 21.011], [1.483, 9.686, 20.822], [1.673, 3.1, 16.875], [6.74, 9.726, 22.779], [4.943, 5.775, 17.315], [4.993, 9.687, 20.823], [10.243, 4.473, 22.787], [1.45, 9.526, 18.689], [3.238, 2.027, 22.836], [8.317, 2.849, 17.145], [10.44, 4.618, 15.166], [4.984, 4.437, 20.83], [4.987, 3.18, 22.411], [1.791, 5.207, 12.752], [6.738, 4.473, 22.781], [3.171, 6.905, 17.604], [6.888, 6.775, 17.308], [10.294, 6.911, 17.604], [3.236, 5.574, 19.201], [8.486, 6.964, 21.018], [10.24, 0.595, 21.303], [6.738, 2.033, 22.832], [1.488, 8.43, 22.407], [6.738, 0.598, 21.304], [3.24, 7.281, 22.839], [10.237, 9.724, 22.778], [8.489, 1.714, 21.016], [8.633, 8.049, 17.154], [3.374, 0.369, 18.949], [1.491, 3.179, 22.409], [1.488, 4.435, 20.828], [9.395, 8.718, 11.959], [8.631, 5.738, 14.079], [6.089, 2.534, 11.811], [4.531, 7.067, 11.056], [2.512, 10.012, 13.254], [5.136, 7.449, 13.164], [3.482, 0.196, 15.596], [6.718, 6.9, 15.305], [5.489, 0.102, 17.076]]}, "run_times": ["melt and quench of 2 cells with the learned potential PET-MAD, 64 runs (153 atoms): 2,078 to 5,791 s each on 4 vCPUs (AMD EPYC, Intel Xeon).", "r²SCAN relaxation, 127 runs (153 atoms): 92 to 796 s each on 16 vCPUs (AMD EPYC, Intel Xeon).", "HSE06 single point, 4 runs (153 atoms): 467 to 1,190 s each on 16 vCPUs (AMD EPYC, Intel Xeon)."]}